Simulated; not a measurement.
{"formula": "CaAlSi", "space_group": "P-6m2", "property": "electric field gradients and quadrupole couplings", "method": {"name": "r²SCAN", "program": "dft", "known_error": "In our tests on 74 crystals, 83 quadrupole couplings of various elements lay typically 10% from the measured ones, and within 25% four times in five, though small ones can be far off."}, "notes": ["The gradients are for atoms at rest. Vzz is the tensor's principal value of largest size. A coupling is the size of eQVzz/h, for the isotope's tabulated quadrupole moment Q (Stone, IAEA, INDC(NDS)-0833, 2021)."], "caution": "Some of these results are doubtful; see the notes after them.", "structure": {"cell": {"a": 4.193, "c": 4.396}, "sites": [["Ca", "1a", 0, 0, 0], ["Al", "1d", "1/3", "2/3", 0.5], ["Si", "1f", "2/3", "1/3", 0.5]], "relaxed_in": "r²SCAN", "starting_structure": "a calculated one from the Materials Project"}, "values": {"sites": {"Ca": {"Vzz_1e21_V_per_m2": 0.67, "asymmetry": 0.0, "isotope": "43Ca", "quadrupole_coupling_size_MHz": 0.66, "highest_NQR_line_MHz": 0.141}, "Al": {"Vzz_1e21_V_per_m2": 1.01, "asymmetry": 0.0, "Vzz_axis": "along c", "isotope": "27Al", "quadrupole_coupling_size_MHz": 3.58, "highest_NQR_line_MHz": 1.08}, "Si": {"Vzz_1e21_V_per_m2": 0.22, "asymmetry": 0.0}}}, "ground_state": {"method": "r²SCAN", "program": "dft", "energy_above_hull_meV_per_atom": 0, "magnetic_order": "none"}, "notes_on_the_results": {"notes": ["By Löwdin's projections, Al's p orbital along the axis of Vzz holds 0.91 electrons, and the two across it 0.72 each on average. These counts move charge from anions to cations, so they compare only between sites with like neighbours, and to about 0.03 electron. So small an imbalance says little about the gradient.", "At Ca and Si, a coarser mesh of k-points may change the gradient by up to a quarter, or by 0.04 × 10²¹ V/m² where it is small."]}, "run_times": {"this_property": ["r²SCAN single point with electric field gradients (3 atoms, 18,954 k-points): 13 s on 16 vCPUs (AMD EPYC).", "r²SCAN single point with electric field gradients (3 atoms, 7,600 k-points): 7 s on 4 vCPUs (AMD EPYC).", "r²SCAN single point (3 atoms, 3,840 k-points): 5 s on 4 vCPUs (AMD EPYC).", "Together these used 4.3 vCPU-minutes."]}}